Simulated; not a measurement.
{"formula": "C40H24CuN6O6", "space_group": "P-1", "property": "band gap", "method": {"name": "HSE06, without phonons or spin–orbit coupling", "program": "dft", "known_error": "In our tests on nine magnetic oxides of copper, HSE06's gap was always wider than the measured one, by 1.4 eV on average."}, "notes": ["The least direct gap is taken within one spin.", "Excitations within a partly filled d shell can absorb light far below this gap.", "Coordinates of k are in the reciprocal axes of the conventional cell.", "The remaining notes are on the crystal's structure and ground state.", "r²SCAN+rVV10 can choose the wrong magnetic order, or give one to a crystal that really has none."], "caution": "The crystal's structure or ground state is in some doubt; see the notes after the results.", "values": {"band_gap_eV": 3.0, "gap_type": "between opposite spins", "valence_top_at": "zone-boundary point k = (0.5, 0, −0.5)", "conduction_bottom_at": "zone-boundary point k = (0.5, 0, 0)", "least_direct_gap_eV": 3.05, "least_direct_gap_at": "zone-boundary point k = (0.5, 0, 0)", "sizes_of_the_largest_moments_within_atomic_spheres_μB": {"Cu": 0.71}}, "structure": {"cell": {"a": 8.708, "b": 9.755, "c": 11.667, "alpha": 108.64, "beta": 96.82, "gamma": 115.21}, "sites": [["N", "2i", 0.011, 0.9496, 0.8214], ["N", "2i", 0.1896, 0.2409, 0.0557], ["N", "2i", 0.3795, 0.9402, 0.0939], ["H", "2i", -0.0007, 0.2945, -0.0066], ["H", "2i", 0.01, 0.8486, 0.4736], ["H", "2i", 0.0562, 0.6047, 0.6519], ["H", "2i", 0.1067, 0.8145, 0.2505], ["H", "2i", 0.219, 0.5926, 0.049], ["H", "2i", 0.2516, 0.109, 0.2383], ["H", "2i", 0.2596, 0.4902, 0.4469], ["H", "2i", 0.2745, 0.0039, 0.8641], ["H", "2i", 0.2831, 0.9408, 0.643], ["H", "2i", 0.3971, 0.2086, 0.1235], ["H", "2i", 0.4197, 0.9079, 0.3463], ["H", "2i", 0.4639, 0.2993, 0.846], ["Cu", "1a", 0, 0, 0], ["C", "2i", 0.0037, 0.5991, 0.2934], ["C", "2i", 0.0104, 0.8765, 0.5711], ["C", "2i", 0.0489, 0.5068, 0.348], ["C", "2i", 0.1401, 0.3467, 0.0362], ["C", "2i", 0.1361, 0.1019, 0.2677], ["C", "2i", 0.1406, 0.7435, 0.2932], ["C", "2i", 0.1439, 0.1411, 0.3954], ["C", "2i", 0.1585, 0.964, 0.7892], ["C", "2i", 0.1618, 0.9287, 0.6647], ["C", "2i", 0.1759, 0.4483, 0.7552], ["C", "2i", 0.2249, 0.5596, 0.4029], ["C", "2i", 0.2617, 0.5118, 0.0697], ["C", "2i", 0.3087, 0.196, 0.4806], ["C", "2i", 0.3167, 0.7963, 0.3478], ["C", "2i", 0.3298, 0.4865, 0.7956], ["C", "2i", 0.3605, 0.2968, 0.1107], ["C", "2i", 0.3615, 0.7055, 0.404], ["C", "2i", 0.4391, 0.5719, 0.1276], ["C", "2i", 0.4597, 0.2403, 0.5362], ["C", "2i", 0.4912, 0.463, 0.1498], ["O", "2i", 0.2341, 0.9226, 0.0372], ["O", "2i", 0.4341, 0.8458, 0.0398], ["O", "2i", 0.4647, 0.0517, 0.2036]], "relaxed_in": "r²SCAN+rVV10", "starting_structure": "a measured one from the Crystallography Open Database"}, "ground_state": {"method": "r²SCAN+rVV10", "program": "dft", "energy_above_hull_meV_per_atom": 427, "band_gap_eV": 1.65, "magnetic_order": "ferromagnetic", "kind_of_order_is_decided_in_this_method": false}, "notes_on_the_results": {"notes": ["The valence top is in the majority spin, and the conduction bottom in the other.", "At their nearest, the two edges' k-points lie 0.30 Å⁻¹ apart.", "The remaining notes are on the crystal's structure and ground state.", "The magnetic order is undecided, since the lowest states are too close to rank with confidence. The spins lie 8.7 Å or more apart and hardly couple, so they would be paramagnetic at all but the lowest temperatures."]}, "run_times": {"this_property": ["HSE06 single point with band energies (77 atoms, 12 k-points, bands at 7 k-points, spin-polarised): 77 s on 32 vCPUs (AMD EPYC)."]}}